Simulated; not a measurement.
{"formula": "NiMoO4", "space_group": "P2/c", "property": "altermagnetism and spin splitting", "method": {"name": "r²SCAN+U (U = 2.4 eV on Ni and 2.7 eV on Mo)", "program": "dft", "known_error": "Its classing of a given order agreed with a second analysis for all 137 antiferromagnets in our tests, so it is as sure as the calculated order and structure."}, "notes": ["The remaining notes are on the crystal's structure and ground state.", "In our tests on oxides of divalent Mn or Ni, the gap in r²SCAN with a U was mostly too narrow, by up to 1.8 eV.", "r²SCAN+U can choose the wrong magnetic order, or give one to a crystal that really has none."], "values": {"is_altermagnet": false, "largest_spin_moment_within_a_sphere_μB": 1.69}, "measured": ["Measured on NiMoO4 (C2/m): ordered moment 1.45 μB (for Ni, 1.5 K, neutron powder diffraction)."], "structure": {"cell": {"a": 4.603, "b": 5.687, "c": 4.871, "beta": 90.78}, "sites": [["Ni", "2e", 0, 0.161, 0.25], ["Mo", "2f", 0.5, 0.6862, 0.25], ["O", "4g", 0.2425, 0.1219, 0.9055], ["O", "4g", 0.2798, 0.3922, 0.4341]], "relaxed_in": "r²SCAN+U (U = 2.4 eV on Ni and 2.7 eV on Mo)", "starting_structure": "a calculated one from the Materials Project"}, "ground_state": {"method": "r²SCAN+U", "program": "dft", "energy_above_hull_meV_per_atom": 0, "magnetic_order": "antiferromagnetic"}, "notes_on_the_results": {"notes": ["In the calculated order, spins are parallel out to 4.56 Å, and opposed in all of the Ni–Ni pairs at 4.60 Å and in none at 4.87 Å. The real crystal's pattern can be another.", "It isn't an altermagnet, since a translation takes one spin's atoms to the other's, which makes the two spins' bands the same at every k-point. None of the orders that were searched is one."]}}